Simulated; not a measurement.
{"formula": "Ba2La4CuPtO10", "space_group": "Cmmm", "property": "band gap and magnetic moments under pressure", "method": {"name": "r²SCAN, from cells of slightly less and more volume with the shape and atoms relaxed, at 0 K", "program": "dft", "known_error": "In our tests of r²SCAN on nine mostly stiff crystals without moments, the gap's dE/d ln V was on average 1.0 eV from the measured one and its dE/dP 7 meV per GPa, though a soft crystal's error per GPa can be many times that, and those tests say nothing of a magnet's slopes."}, "notes": ["The slopes leave out spin–orbit coupling, which can change them.", "The remaining notes are on the crystal's structure and ground state.", "r²SCAN binds monovalent Cu in oxides too weakly against divalent Cu and the metal, by about 0.1 eV for each Cu atom in our test against measurement. So it makes Cu₂O unstable against CuO and Cu, though the real one is stable.", "r²SCAN can choose the wrong magnetic order, or give one to a crystal that really has none."], "caution": "Some of these results are doubtful; see the notes after them.", "structure": {"cell": {"a": 9.699, "b": 9.761, "c": 5.899}, "sites": [["Ba", "4e", 0.25, 0.25, 0], ["La", "4h", 0.1725, 0, 0.5], ["La", "4j", 0, 0.3229, 0.5], ["Cu", "2a", 0, 0, 0], ["Pt", "2b", 0.5, 0, 0], ["O", "4f", 0.25, 0.25, 0.5], ["O", "8n", 0, 0.1374, 0.2391], ["O", "8o", 0.3561, 0, 0.2441]], "relaxed_in": "r²SCAN", "starting_structure": "a calculated one from the Materials Project"}, "values": {"gap_slope_with_pressure_meV_per_GPa": 2.8, "gap_slope_with_log_volume_eV": -0.35, "least_direct_gap_slope_with_log_volume_eV": -2.79, "log_moment_slope_with_log_volume": 0.1, "hydrostatic_bulk_modulus_GPa": 124}, "ground_state": {"method": "r²SCAN", "program": "dft", "energy_above_hull_meV_per_atom": 1, "band_gap_eV": 1.52, "band_gap_with_spin_orbit_eV": 1.43, "magnetic_order": "ferromagnetic", "kind_of_order_is_decided_in_this_method": false}, "notes_on_the_results": {"notes": ["With 2% less and more volume (steps of 0.02 in ln V), and the shape and atoms relaxed, in the same magnetic order, the pressure changes by +2.58 and −2.38 GPa, which is a bulk modulus of 124 GPa. Each 1% of volume changes a by 0.31%, b by 0.39% and c by 0.31%.", "The r²SCAN gap changes by +4 meV when squeezed and by −10 meV when stretched, so dE/d ln V is −0.35 eV and dE/dP is 2.8 meV per GPa. The two sides differ, so that slope is rough.", "The least direct gap changes by +56 meV when squeezed and by −56 meV when stretched, so its dE/d ln V is −2.79 eV and its dE/dP is 22.5 meV per GPa.", "The integral of the spin density's size, which is 0.07 μB per atom, changes by −0.19% when squeezed and by +0.19% when stretched, so d ln m/d ln V is 0.10. The net moment doesn't change.", "A slope of under 1 eV in the volume is within the method's error, so even its sign is unsure.", "The remaining notes are on the crystal's structure and ground state.", "The magnetic order is undecided, since the lowest states are too close to rank with confidence.", "The gap depends on the order: in r²SCAN and on the same k-points, another state, with opposed spins and no net moment, has a gap that is 0.05 eV wider.", "Without a U, the gap in r²SCAN of a compound with moments on an open d shell can be several times too narrow."]}, "run_times": {"this_property": ["r²SCAN relaxation in a fixed cell, 6 runs (18 atoms, 128 k-points, spin-polarised): from 22 s (1 step) to 46 s (4 steps) on 16 vCPUs (AMD EPYC), summing to 3.3 min.", "r²SCAN single point with band energies, 3 runs (18 atoms, 128 k-points, bands at 53 k-points, spin-polarised): 24 to 31 s each on 16 vCPUs (AMD EPYC), summing to 81 s.", "Together these used 75 vCPU-minutes."]}}